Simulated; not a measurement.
{"formula": "CaMoO4", "space_group": "I4_1/amd", "property": "surface energy and band edges", "of": {"face": "(1 0 0)", "termination": "O, with CaMoO2 at 1.39 Å beneath it as cut"}, "method": {"name": "r²SCAN on a slab, with HSE06 for the band edges that are marked so", "program": "dft", "known_error": "In our tests on ten faces, ionisation energies were on average 0.4 eV off in HSE06 and 0.8 in r²SCAN, and up to 1.1 and 1.7 too low (MgO), and seven faces' affinities 0.3 and 0.4 eV off on average, and up to 0.9 and 1.2; the surface energy is untested."}, "notes": ["The band edges are the crystal's own, and leave out the face's states in the gap.", "The cut breaks 8.2 Ca–O (2.36 Å) bonds per nm², for the two new faces together.", "The slab is bare and stoichiometric. A learned potential (PET-OMat) chose its cut and starting positions, from which r²SCAN relaxed it, with its middle held. A reconstruction may have been missed.", "The remaining notes are on the crystal's structure and ground state.", "In a wide-gap oxide of Ti, V, Nb, Ta, Mo or W, the gap in r²SCAN is typically 0 to 15% below the measured edge of absorption, by our tests."], "caution": "The crystal's structure or ground state is in some doubt; see the notes after the results.", "values": {"surface_energy_J_per_m2": 0.4, "ionisation_energy_eV": 8.15, "electron_affinity_eV": 3.95, "ionisation_energy_hse06_eV": 8.91, "electron_affinity_hse06_eV": 3.63, "gap_at_face_eV": 3.94, "filled_surface_states_above_valence_top_eV": 0.27, "tensile_surface_stress_averaged_over_directions_N_per_m": 0.8, "outer_atoms_move_out_from_slab_middle_A": {"O": -0.06}}, "structure": {"origin_choice": 2, "cell": {"a": 7.358, "c": 6.599}, "sites": [["Ca", "4a", 0, 0.75, 0.125], ["Mo", "4b", 0, 0.25, 0.375], ["O", "16h", 0, 0.0615, 0.2095]], "relaxed_in": "r²SCAN", "starting_structure": "a guess, made by putting other elements into another crystal's structure, and relaxing or resizing it with learned potentials", "slab": {"atoms": 60, "thickness_A": 18.4, "surface_cell": {"a": 6.6, "b": 7.36, "gamma": 90.0}}}, "ground_state": {"method": "r²SCAN", "program": "dft", "energy_above_hull_meV_per_atom": 43, "magnetic_order": "none"}, "notes_on_the_results": {"notes": ["The remaining notes are on the crystal's structure and ground state.", "The crystal lies 43 meV per atom above another structure of this formula, a measured one (COD 1570754) in space group I4_1/a."]}, "run_times": {"this_property": ["The learned potential PET-OMat, first guess at the structure, which DFT may not use (12 atoms): 8 s on 4 vCPUs (AMD EPYC).", "The learned potential PET-OMat, screening and relaxations of candidate slabs, 3 runs (at most 128 atoms): from 74 s (1 face) to 10 min (13 faces) on 16 vCPUs (AMD EPYC), summing to 13 min.", "r²SCAN relaxation in a fixed cell, 8 runs (9 k-points, cell with vacuum): from 13 s (24 atoms, 6 steps) to 28 s (60 atoms, 6 steps) on 16 vCPUs (AMD EPYC), summing to 2.3 min.", "r²SCAN single point, 9 runs: from 10 s (12 atoms, 80 k-points) to 28 s (36 atoms, 12 k-points, cell with vacuum) on 4 vCPUs (AMD EPYC), summing to 2.6 min.", "r²SCAN single point, 6 runs (cell with vacuum): from 14 s (36 atoms, 16 k-points) to 30 s (60 atoms, 16 k-points) on 16 vCPUs (AMD EPYC), summing to 1.9 min.", "r²SCAN single point with band energies, 4 runs (cell with vacuum): from 31 s (60 atoms, 12 k-points, bands at 16 k-points) to 52 s (60 atoms, 16 k-points, bands at 13 k-points) on 16 vCPUs (AMD EPYC), summing to 2.6 min.", "r²SCAN single point with band energies, 2 runs (12 atoms, bands at 1 k-point): 6 s (3×3×3 k-mesh) and 6 s (45 k-points) on 4 vCPUs (AMD EPYC).", "HSE06 single point, 5 runs: from 7 s (12 atoms, 3×3×3 k-mesh) to 30 s (36 atoms, 4 k-points, cell with vacuum) on 16 vCPUs (AMD EPYC), summing to 1.8 min.", "Together these used 6.1 vCPU-hours.", "These runs were for 4 cuts of its faces together."]}}